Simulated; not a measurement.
{"material": "amorphous Si₇₉Ti₂₁ oxide", "nominal_atomic_percent": {"O": 66.67, "Si": 26.33, "Ti": 7.0}, "how_its_cells_were_made": "The learned potential PET-MAD-S 1.6 cooled 6 melts of about 100 atoms (starting temperature 4000 to 4500 K) at 87 to 98 K/ps, with its pressure corrected to DFT's, to 45% of their starting temperature, and then to 300 K in a few ps. VASP, in r²SCAN+rVV10 without spin, then relaxed each glass's atoms and volume at 0 K. Springs kept the hot anions from pairing. So fast a quench leaves more disorder than a real glass has, and the composition may really crystallise or unmix.", "cell": "Number 1 of 6. One cell's values scatter about the glass's.", "atoms_in_the_cell": {"O": 66, "Si": 26, "Ti": 7}, "structure": {"method": "A learned potential's quench, last relaxed in r²SCAN+rVV10 by our DFT code.", "cubic_cell_side_angstrom": 11.202, "positions_angstrom": {"O": [[5.6, 0.39, 6.14], [7.27, 2.19, 6.74], [0.45, 1.93, 1.64], [8.9, 8.54, 5.47], [9.02, 0.35, 7.9], [1.77, 6.45, 5.15], [6.34, 7.38, 8.36], [3.31, 9.08, 10.16], [5.94, 4.93, 9.17], [6.86, 6.66, 10.97], [1.99, 6.99, 11.06], [7.33, 7.45, 3.36], [1.38, 2.13, 10.33], [2.9, 1.62, 7.55], [6.86, 2.35, 4.42], [4.48, 10.45, 8.22], [0.04, 4.73, 3.64], [4.43, 2.04, 4.68], [0.37, 5.43, 1.13], [5.19, 0.36, 2.81], [10.47, 0.66, 10.68], [2.32, 8.86, 7.6], [0.41, 0.21, 6.57], [10.84, 5.31, 6.15], [10.3, 9.66, 0.72], [4.26, 6.44, 6.87], [2.51, 6.39, 2.41], [4.95, 5.51, 2.46], [9.23, 3.06, 2.75], [11.03, 4.47, 9.0], [8.71, 5.07, 10.32], [1.55, 6.17, 7.87], [8.94, 5.68, 1.61], [6.78, 6.97, 5.89], [2.82, 1.44, 2.66], [6.45, 0.52, 0.51], [7.06, 9.86, 7.59], [5.01, 8.82, 6.47], [5.98, 2.67, 10.27], [8.98, 2.94, 8.82], [1.07, 10.72, 2.25], [4.26, 7.68, 0.98], [6.38, 9.5, 1.87], [10.27, 3.24, 0.0], [9.5, 1.36, 5.25], [0.69, 8.07, 1.87], [4.16, 0.88, 10.33], [10.42, 9.55, 3.52], [5.03, 3.1, 6.74], [4.39, 4.41, 0.13], [6.84, 4.36, 1.04], [4.96, 2.86, 2.17], [10.63, 7.11, 4.22], [8.52, 10.1, 9.99], [4.66, 7.92, 3.4], [0.13, 8.86, 6.12], [2.35, 3.99, 6.76], [4.35, 6.77, 9.8], [6.63, 0.52, 9.16], [10.98, 2.69, 6.69], [10.89, 9.68, 9.15], [7.89, 0.4, 2.67], [0.72, 1.42, 4.23], [1.97, 10.9, 8.92], [6.58, 9.35, 4.55], [3.71, 3.4, 9.0]], "Si": [[7.5, 8.02, 4.9], [4.35, 1.7, 3.13], [3.13, 9.76, 8.73], [10.08, 10.3, 10.44], [5.94, 6.48, 9.63], [5.58, 10.26, 7.02], [5.79, 1.09, 10.39], [6.13, 8.59, 3.16], [0.29, 5.86, 4.76], [6.5, 11.12, 1.99], [7.84, 5.49, 0.42], [11.2, 9.49, 2.07], [11.12, 1.46, 5.63], [7.83, 10.77, 8.68], [1.33, 6.69, 1.32], [0.07, 1.93, 0.06], [3.55, 3.1, 7.33], [5.59, 7.36, 6.91], [3.45, 7.62, 10.8], [5.29, 4.26, 1.49], [4.99, 3.87, 9.92], [1.28, 1.05, 2.74], [9.73, 3.95, 9.8], [4.05, 6.84, 2.35], [10.37, 8.57, 4.83], [5.8, 2.0, 5.73]], "Ti": [[0.65, 4.5, 7.38], [8.91, 2.04, 7.23], [10.26, 4.51, 2.09], [2.51, 7.02, 6.74], [8.39, 1.81, 3.72], [2.72, 1.39, 9.35], [0.58, 9.93, 7.56]]}}, "density": {"method": "The volume that VASP's r²SCAN+rVV10 gave after the learned potential's quench.", "known_error": "It was 4% from the measured density (root mean square) in 45 oxide glasses and dense films.", "g_per_cm3": 2.51}, "thermal_conductivity": {"method": "Calculated by the harmonic theory of Allen and Feldman, in r²SCAN+rVV10 without spin, by our plane-wave PAW DFT code. That relaxed the cell's atoms again at its volume, to 0.003 eV/Å, and found its force constants by perturbation theory, at 500 eV and Γ. They were interpolated to 4×4×4 wavevectors, with the long-ranged forces of the Born charges. A mode's diffusivity sums its couplings to the others by the heat flux, and we gave that sum's delta function a Gaussian's standard deviation of 1.5 meV, which is four spacings of the lower half of the modes. The modes have Bose–Einstein statistics, and the structure is frozen at every temperature. Anharmonicity, the long free paths of sound waves, any electrons' heat and a film's interfaces are left out.", "known_error": "It usually reads low, and it failed its check on films. For about 55 bulk oxide glasses at room temperature, it gave a median 0.8 of the measured value, and 0.65 to 1.1 for eight in ten. About a quarter of those were measured as diffusivities, which we multiplied by our own heat capacities. For 19 oxide and nitride films the median was 0.8 too, but that range was 0.5 to 1.6, and it predicted the changes between one laboratory's films no better than assuming none. In–Zn and In–Ga–Zn oxides read 0.45 to 0.75, and no oxide of Hf or Zr could be checked. Other temperatures are nearly unchecked, and the cold values can be much lower still, as Si₃N₄'s was at 100 K.", "at_300_k_w_per_m_k": 0.939, "along_x_y_and_z_at_300_k_w_per_m_k": [0.977, 0.86, 0.979], "by_temperature_w_per_m_k": {"100 K": 0.487, "150 K": 0.665, "200 K": 0.786, "250 K": 0.873, "300 K": 0.939, "400 K": 1.03, "500 K": 1.09, "600 K": 1.12}}, "dielectric_response": {"method": "Perturbation theory in r²SCAN+rVV10 by our DFT code, on a shifted 2×2×2 mesh, with the ions' part from the harmonic modes at Γ. One soft mode can dominate that part in a cell.", "known_error": "These weren't themselves checked against measurements. In 356 oxide cells both constants were a median 2% above those of a method in VASP, whose static constant erred by about 25% against measured oxides. That one was 1.6 to 1.8 times too high for five of nine films with much La or Zr, and only 0.4 to 0.6 of the four highest measured constants, those of Nb₂O₅, SrTa₂O₆, LaLuO₃ and a bismuth borate.", "electronic_dielectric_constant": 2.6, "static_dielectric_constant": 5.95, "mean_born_charges_e": {"O": -1.77, "Si": 3.42, "Ti": 3.96}}, "run_times": ["r²SCAN+rVV10 relaxation, perturbation theory with a field and Allen–Feldman sums in our DFT code (99 atoms): 528 s on 16 vCPUs (AMD EPYC)."]}